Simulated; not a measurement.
{"formula": "YPd4CuSn2", "space_group": "R-3m", "property": "plasma frequency and Fermi velocity", "method": {"name": "r²SCAN", "program": "The DFT code and BoltzTraP2 26.3.1", "known_error": "In our tests on 28 metals, its plasma frequencies missed the measured ones by 13% in the median and were mostly too high, most of all in the magnets Fe and FeSn, at 1.7 and 2.6 times the measured."}, "notes": ["BoltzTraP2 interpolated the bands from 396 irreducible k-points. The sums over the Fermi surface are at 300 K, without spin–orbit coupling. The plasma frequency is Drude's, unscreened. All electrons are taken to have one mean free path λ, which isn't calculated. Correlations that make electrons heavier are left out."], "structure": {"cell": {"a": 4.564, "c": 23.416}, "sites": [["Y", "3a", 0, 0, 0], ["Pd", "6c", 0, 0, 0.1291], ["Pd", "6c", 0, 0, 0.392], ["Cu", "3b", 0, 0, 0.5], ["Sn", "6c", 0, 0, 0.246]], "relaxed_in": "r²SCAN", "starting_structure": "a calculated one from the Alexandria database"}, "values": {"plasma_frequency_eV": 5.18, "rms_fermi_velocity_1e5_m_per_s": 6.43, "resistivity_times_mean_free_path_1e-16_ohm_m2": 12.4, "lowest_plasma_frequency_eV": 3.74, "highest_plasma_frequency_eV": 5.77, "resistivity_times_mean_free_path_along_best_axis_1e-16_ohm_m2": 10.3, "resistivity_times_mean_free_path_along_worst_axis_1e-16_ohm_m2": 21.2}, "ground_state": {"method": "r²SCAN", "program": "dft", "energy_above_hull_meV_per_atom": 59, "magnetic_order": "none"}, "notes_on_the_results": {"notes": ["The plasma frequency is 5.77 eV in the ab plane and 3.74 along c, with a root mean square of 5.18. On their own k-mesh, these sums have 0.44 states per eV and atom at the Fermi level.", "The resistivity times λ is 10.3 × 10⁻¹⁶ Ω m² in the ab plane and 21.2 along c, with a harmonic mean of 12.4."]}, "run_times": {"this_property": ["r²SCAN single point with band energies (8 atoms, 392 k-points, bands at 58 k-points): 14 s on 4 vCPUs (AMD EPYC).", "r²SCAN single point with band energies, 4 runs (8 atoms, 392 k-points): from 8 s (bands at 169 k-points) to 17 s (bands at 320 k-points) on 16 vCPUs (AMD EPYC), summing to 54 s.", "BoltzTraP2, band interpolation and Boltzmann transport, 3 runs (8 atoms, 5 bands): from 6 s (58 irreducible k-points) to 8 s (169 irreducible k-points) on 4 vCPUs (AMD EPYC), summing to 20 s.", "Together these used 17 vCPU-minutes."]}}